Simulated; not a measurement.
{"formula": "YBiCr2O8", "space_group": "F222", "property": "band gap", "method": {"name": "HSE06, without phonons or spin–orbit coupling, but for the values that name the coupling", "program": "dft", "known_error": "In our tests on 44 magnetic insulators of 3d metals, HSE06 missed the measured gap, mostly an edge of absorption, by 0.7 eV on average, and was usually too wide."}, "notes": ["The least direct gap is taken within one spin.", "HSE06 can hold up moments and open a false gap in a compound that is really a metal, as many with one d electron or a mixed valence are.", "That is with the moments along c, and is only an estimate, since a magnet's band edges may be other states in the two methods.", "Coordinates of k are in the reciprocal axes of the conventional cell.", "The remaining notes are on the crystal's structure and ground state.", "r²SCAN+U can choose the wrong magnetic order, or give one to a crystal that really has none.", "With a U, an order of the d orbitals can distort a crystal far more than it really does."], "values": {"band_gap_eV": 1.66, "gap_type": "indirect", "valence_top_at": "zone-boundary point k = (0, 1, 1)", "conduction_bottom_at": "Γ", "least_direct_gap_eV": 1.7, "least_direct_gap_at": "Γ", "band_gap_with_spin_orbit_eV": 1.62, "sizes_of_the_largest_moments_within_atomic_spheres_μB": {"Cr": 0.8}}, "structure": {"cell": {"a": 6.331, "b": 10.078, "c": 10.277}, "sites": [["Y", "4a", 0, 0, 0], ["Bi", "4c", 0.25, 0.25, 0.25], ["Cr", "4b", 0, 0, 0.5], ["Cr", "4d", 0.25, 0.25, 0.75], ["O", "16k", 0.081, 0.1597, 0.8431], ["O", "16k", 0.1753, 0.093, 0.4147]], "relaxed_in": "r²SCAN+U (U = 1 eV on Cr)", "starting_structure": "a calculated one, made by putting other elements into a structure from the Materials Project or the Crystallography Open Database and relaxing it with the learned potential PET-OMat"}, "ground_state": {"method": "r²SCAN+U", "program": "dft", "energy_above_hull_meV_per_atom": 48, "band_gap_eV": 0.17, "band_gap_with_spin_orbit_eV": 0.14, "magnetic_order": "ferromagnetic"}, "notes_on_the_results": {"notes": ["Both edges belong to the majority spin.", "The gap with spin–orbit coupling is HSE06's, less the 0.04 eV that the coupling takes from the gap in r²SCAN+U on this structure.", "The coupling changes the ground state's gap, and its direct gaps on average, by so little that the bands are taken not to be inverted by it.", "The remaining notes are on the crystal's structure and ground state.", "The crystal's relaxation began in space group I-4m2 with 12 atoms in the primitive cell, and didn't keep that symmetry."]}, "run_times": {"this_property": ["HSE06 single point with band energies, 3 runs (12 atoms, 45 k-points, spin-polarised): from 59 s (bands at 1 k-point) to 75 s (bands at 7 k-points) on 16 vCPUs (AMD EPYC), summing to 3.2 min."]}}